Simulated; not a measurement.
{"formula": "NiAu7Zn4", "space_group": "P-1", "property": "plasma frequency and Fermi velocity", "method": {"name": "r²SCAN", "program": "The DFT code and BoltzTraP2 26.3.1", "known_error": "In our tests on 28 metals, its plasma frequencies missed the measured ones by 13% in the median and were mostly too high, most of all in the magnets Fe and FeSn, at 1.7 and 2.6 times the measured."}, "notes": ["The sums over the Fermi surface are at 300 K, without spin–orbit coupling. The plasma frequency is Drude's, unscreened. All electrons are taken to have one mean free path λ, which isn't calculated. Correlations that make electrons heavier are left out."], "caution": "Some of these results are doubtful; see the notes after them.", "values": {"plasma_frequency_eV": 5.42, "rms_fermi_velocity_1e5_m_per_s": 7.9, "resistivity_times_mean_free_path_1e-16_ohm_m2": 14.3, "lowest_plasma_frequency_eV": 4.7, "highest_plasma_frequency_eV": 5.98, "resistivity_times_mean_free_path_along_best_axis_1e-16_ohm_m2": 12.7, "resistivity_times_mean_free_path_along_worst_axis_1e-16_ohm_m2": 17.6}, "structure": {"cell": {"a": 5.118, "b": 5.506, "c": 7.657, "alpha": 70.76, "beta": 71.34, "gamma": 82.84}, "sites": [["Ni", "1a", 0, 0, 0], ["Au", "1c", 0, 0.5, 0], ["Au", "2i", 0.1068, 0.867, 0.3292], ["Au", "2i", 0.3507, 0.7748, 0.6281], ["Au", "2i", 0.4859, 0.768, 0.9688], ["Zn", "2i", 0.1647, 0.395, 0.3175], ["Zn", "2i", 0.3492, 0.2636, 0.7157]], "relaxed_in": "r²SCAN", "starting_structure": "a calculated one from the Alexandria database"}, "ground_state": {"method": "r²SCAN", "program": "dft", "energy_above_hull_meV_per_atom": 54, "magnetic_order": "none"}, "notes_on_the_results": {"notes": ["The plasma frequency is 5.98 eV at 28° from [11−1], 5.49 at 28° from [1−10] and 4.70 at 10° from [111], with a root mean square of 5.42. On their own k-mesh, these sums have 0.29 states per eV and atom at the Fermi level.", "The resistivity times λ is 12.7 × 10⁻¹⁶ Ω m² at 14° from the normal to the bc plane, 13.4 at 17° from [01−1] and 17.6 at 13° from [011], with a harmonic mean of 14.3.", "These figures aren't quite converged: between the two densest k-meshes that were used, the lowest, the middle and the highest plasma frequency differ by 0.18, 0.12 and 0.20 eV, and their root mean square by 3%.", "A check of the slopes at some points suggests that the interpolation makes the plasma frequency about 4% too low."]}, "run_times": {"this_property": ["r²SCAN single point with band energies, 26 runs (12 atoms, 270 k-points): from 34 s (bands at 617 k-points) to 92 s (bands at 1,115 k-points) on 16 vCPUs (Intel Xeon), summing to 24 min.", "BoltzTraP2, band interpolation and Boltzmann transport, 3 runs (12 atoms, 7 bands): from 10 s (232 irreducible k-points) to 20 s (1,684 irreducible k-points) on 4 vCPUs (AMD EPYC), summing to 40 s.", "BoltzTraP2, band interpolation and Boltzmann transport, 2 runs (12 atoms, 7 bands): 56 s (4,802 irreducible k-points) and 11 min (14,492 irreducible k-points) on 32 vCPUs (Intel Xeon).", "Together these used 13 vCPU-hours."]}}